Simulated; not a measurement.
{"property": "core-level binding energies and their shifts (XPS)", "surface": "bare anatase TiO₂(101)", "species": "O3 (ozone), adsorbed whole. 1 of its O is bonded to 1 Ti of the surface.", "structure_from": "r²SCAN+rVV10 in our DFT code relaxed it, after a search with a learned potential. It's the lowest structure found in which the adsorbate stays whole, and its reactions, which may lead lower, weren't searched for. In that functional it lies at -0.60 eV from the clean slab and the free adsorbate.", "series": ["Core levels after adsorption of oxidants on bare anatase TiO₂(101), changing the oxidant", "Core levels after adsorption of O3 on bare oxides, changing the oxide", "Core levels after adsorption of O3 on bare TiO₂ and SrTiO₃, changing the form and face"], "slab": "The slab was cut from the bulk crystal, with 4 corrugated layers, of which the lowest is held. Its back is bare and relaxed. Here its cell has 99 O and 48 Ti in all, on 1.16 nm², which makes 0.86 of the added species per nm².", "definition": "A binding energy is the energy that takes one electron out of that atom's core shell, with the other electrons relaxed and the nuclei held, as in the main line of an X-ray photoelectron spectrum (XPS). It counts from the clean face's vacuum level, with the substrate's own lines held where they are on the clean face, as spectra are aligned in practice. A measured spectrum counts from the sample's Fermi level, and so lies several eV lower, so it's the distances between the lines here, the substrate's included, that compare with one. A shift is this line less the other, so that a positive one is a higher binding energy. Its initial-state part is the change in the depth of the shell's Kohn–Sham level without a hole, and its final-state part is the rest, which is negative where the hole is better screened. Satellites, multiplets and vibrations are left out.", "method": "Plane-wave PAW DFT in VASP 6.6.1, in r²SCAN, HSE06 and PBEsol, all on that one structure, with a cutoff of 450 eV, real-space projectors, Gaussian smearing of 0.05 eV, the Γ point, and the Coulomb kernel cut off across the vacuum. The PAW files are O and Ti_sv. Each energy is the difference of two self-consistent total energies, with and without the hole (ΔSCF). The hole is spherical and has no spin, and the rest of the core is frozen. The runs have no spin. The electron leaves the slab. Our own classical correction turns the thin slab, with a hole in every cell, into a thick solid with one hole. It treats the hole as a charge in a layered dielectric (after Komsa and Pasquarello, Phys. Rev. Lett. 110, 095505, 2013), whose permittivity is the slab's own answer to a field in r²SCAN. With a hole the bands' fillings are held, with few or no empty bands, so VASP's warnings of too few bands and of their order are expected. The energy is minimised until a step gains under 3 meV, or for at most 16 steps (twice, if those still gain over 30), in PBEsol from the ground state's orbitals, and then in each other functional from the last one's. That aims at the state which grows out of the ground state, though where the hole pulls an empty level down, electrons can drift into it. Charges are Bader's, from critic2, and count the hole's own. They're only a rough guide to a shift, since a hole makes its atom's basin swell, and the border between two atoms of one element moves easily. So a species' gain of Bader electrons overstates what the hole draws from the slab, most of all where its atom is bonded to the surface. A bond here is a distance within about 0.4 Å of the sum of two covalent radii.", "scale": "The calculation gives only differences, so each functional is made to match one measured line of each element, which no shift depends on: O 1s at 539.9 eV in H2O gas (as given by Ozaki et al., 2016); Ti 2p3/2 at 453.8 eV from the Fermi level in titanium (as given by the X-Ray Data Booklet), with HSE06 made to match r²SCAN on TiCl4 gas instead. ", "known_errors": "Our lab check was on OH, water and small molecules on oxides, half of them on TiO₂. r²SCAN missed 14 measured shifts between two lines of one element in one sample by 0.30 eV on average, or 11% of their mean size (HSE06 by 0.31 eV and PBEsol by 0.29 eV), and by 1.1 at most, and had the right sign in 14 of the 14 of 0.2 eV or more. It missed 4 distances between lines of unlike elements by 0.34 eV on average, or 0.16% (HSE06 by 0.26 eV and PBEsol by 0.53 eV), and by 0.5 at most. That met our own marks. A transition metal's own line in a compound is less sure: r²SCAN missed 6 measured shifts of Ti, Cr, Fe and Co between gases by 0.45 eV on average, or 18% (HSE06 by 0.30 eV). The scale of Ti is set in a metallic crystal, and carries over to other materials less well. On such scales r²SCAN's binding energies of gases were off from measurements by -0.1 to +0.1 eV for Sn, -1.2 to -0.3 eV for Ti, -1.1 to -0.3 eV for Cr, +0.3 to +0.4 eV for Fe and +0.2 to +0.9 eV for Co (at most 0.3%), and no other element was tested. A distance between such a line and another element's has that error too, and shifts between like compounds should be surer. On the molecules by which we chose the PAW files, r²SCAN's shifts differed on average from those of all-electron PySCF, whose whole core relaxes, by 0.03 eV for O (2%; 8 molecules; 0.05 eV in the final-state part alone) and 0.09 eV for Ti (3%; 3 molecules; 0.10 eV in the final-state part alone). In tests on a few insulators and semiconductors, a line moved by 0.03 eV on average and 0.16 at most with the holes twice as far apart, at the same coverage (21 holes, in PBEsol); by 0.03 eV on average and 0.10 at most with a thicker slab (9 holes, in PBEsol); by 0.01 eV on average and 0.08 at most with a finer k-mesh (15 holes, in PBEsol); by 0.03 eV on average and 0.13 at most with a cutoff of 600 eV and exact projectors (9 holes, in r²SCAN). Between our thin slabs of one compound, the distance of the substrate's own lines from each other varies by up to about 0.4 eV (0.7 in SrTiO₃). No shift of a surface species from a free molecule was checked against measurements, and such a one also has the error of the face's vacuum level. The lines are for this coverage, and include the field of the species in the other cells. In three PBEsol tests outside metals, a quarter of the coverage moved a line by 0.14 to 0.37 eV, or 14 to 27% of the species' change to the vacuum level. A line also depends on its structure: bonds 0.02 Å shorter moved one molecule's Hf 4f by 0.22 eV.", "substrate": {"about": "Its own lines are of a hole on one atom near the clean slab's middle, which is only 6 Å under its outermost atoms, moved by their initial-state shifts to the mean of that element's atoms there.", "binding_energy_eV": {"Ti 2p3/2": {"r²SCAN": 463.4, "HSE06": 463.7, "PBEsol": 462.98}, "O 1s": {"r²SCAN": 535.58, "HSE06": 535.64, "PBEsol": 535.67}}, "electronic_permittivity_in_the_slab's_middle_in_r²SCAN": 5.3, "change_of_the_vacuum_level_from_the_clean_face's_in_r²SCAN_eV": -0.14}, "lines": [{"line": "O 1s", "atom": "O1", "which_is": "O in O3, bonded to O, and to Ti of the surface", "atoms_like_it_with_itself": 1, "bond_lengths_ang": {"O": [1.29], "surface Ti": [2.33]}, "height_over_the_clean_face's_outermost_heavy_atom_ang": 1.4, "binding_energy_eV": {"r²SCAN": null, "HSE06": null, "PBEsol": null}}, {"line": "O 1s", "atom": "O2", "which_is": "O in O3, bonded to 2 O", "atoms_like_it_with_itself": 1, "bond_lengths_ang": {"O": [1.23, 1.29]}, "height_over_the_clean_face's_outermost_heavy_atom_ang": 1.5, "binding_energy_eV": {"r²SCAN": null, "HSE06": null, "PBEsol": null}}, {"line": "O 1s", "atom": "O3", "which_is": "O in O3, bonded to O", "atoms_like_it_with_itself": 1, "bond_lengths_ang": {"O": [1.23]}, "height_over_the_clean_face's_outermost_heavy_atom_ang": 2.7, "binding_energy_eV": {"r²SCAN": null, "HSE06": null, "PBEsol": null}}, {"line": "Ti 2p3/2", "atom": "Ti4", "which_is": "surface Ti bonded to 5 O, and to O of the species", "atoms_like_it_with_itself": 1, "bond_lengths_ang": {"O": [1.82, 1.83, 1.97, 1.98, 2.04], "species O": [2.33]}, "height_over_the_clean_face's_outermost_heavy_atom_ang": -0.8, "binding_energy_eV": {"r²SCAN": 463.36, "HSE06": 463.63, "PBEsol": 462.94}, "shifts": [{"from": "the substrate's own line", "eV": {"r²SCAN": -0.04, "HSE06": -0.06, "PBEsol": -0.04}, "initial-state_part_in_r²SCAN_eV": -0.25, "final-state_part_in_r²SCAN_eV": 0.21}], "in_r²SCAN": {"bader_charge_without_and_with_the_hole_e": [2.29, 2.09], "correction_for_the_hole's_images_already_included_eV": 3.03}}], "agreement_of_the_functionals": {"shifts_whose_sign_they_agree_on": 0, "shifts_whose_sign_they_disagree_on": 0, "other_shifts_within_0.1_eV_of_zero_in_one_or_more": 1, "their_mean_span": "0.03 eV, where the shifts are nearly zero"}, "clean_face's_top_atoms'_binding_energies_in_r²SCAN_eV": ["O bonded to 2 Ti, 0.0 Å deep: 535.58", "Ti bonded to 5 O, 0.9 Å deep: 463.26", "O bonded to 3 Ti, 0.6 Å deep: 535.92", "Ti bonded to 6 O, 1.4 Å deep: 463.46", "O bonded to 3 Ti, 1.4 Å deep: 535.66", "O bonded to 3 Ti, 2.4 Å deep: 536.18"], "structure": {"about": "In Å, with z along the outward normal. The atoms with lines are numbered, and the rest of the species and the slab's nearest atoms follow.", "cell_ang": [[11.325, 0.0, 0.0], [0.0, 10.247, 0.0], [0.0, 0.0, 26.0]], "atoms": ["O1 0.00 0.00 0.00", "O2 0.03 -1.29 0.13", "O3 0.00 -1.73 1.28", "Ti4 0.03 0.81 -2.19", "O 0.03 1.76 -3.73", "O 0.03 2.44 -1.37", "O 1.94 0.31 -2.07", "O -1.88 0.31 -2.07", "O 0.03 -1.13 -2.82", "O 1.92 -2.69 -1.41", "O -1.86 -2.69 -1.41", "Ti 0.03 3.58 -2.80", "Ti 1.92 -1.52 -2.84", "Ti -1.86 -1.52 -2.84"]}, "run_times": ["the ground state of a slab in VASP, in PBEsol and then r²SCAN and then HSE06, with its answer to a field (147 atoms): 4,320 s on 16 vCPUs (AMD EPYC).", "a core hole of a slab in VASP, in PBEsol and then r²SCAN and then HSE06, 4 runs (147 atoms): 2,057 to 3,551 s each on 16 vCPUs (AMD EPYC, Intel Xeon).", "a core hole of a slab in VASP, in r²SCAN and then HSE06, 3 runs (147 atoms): 2,587 to 5,271 s each on 16 vCPUs (AMD EPYC, Intel Xeon)."]}